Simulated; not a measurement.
{"formula": "PdPtBi2", "space_group": "P-3m1", "property": "relaxed structure and formation energy", "method": {"name": "r²SCAN", "program": "dft", "known_error": "On compounds other than oxides and halides in our tests, it missed measured formation enthalpies by 0.06 eV per atom and volumes by 1.6% on average. Its competing phases and elements may have used one too. Put on one zero, their energies agreed within 0.13 meV per atom in nine of ten, but about one magnetic run in fifty ended in another state."}, "notes": ["A learned potential took the relaxation's first steps, and DFT finished it. No distortion of lower symmetry was looked for, except any that an order of spins or orbitals brings, so the crystal may be unstable against one.", "The values with spin–orbit coupling rest on a further run, with no atom moved. All the others leave it out. In our tests on four compounds of Pb, formation energies lay 0.12 eV per atom below measured enthalpies on average without the coupling, and 0.03 below with it.", "The hull is built from a list of measured and predicted phases of these elements, in the same method. Most of those were relaxed by a learned potential and then loosely by DFT, which in a few left the potential's cell as it was.", "In our tests the cohesive energies of 22 transition metals missed by 0.4 eV per atom on average, and a compound carries its elements' errors in proportion.", "Without spin–orbit coupling, which lowers free atoms of Tl, Pb, Bi and Po, the cohesive energy is too high.", "The states at the Fermi level are averaged over about 0.1 eV.", "Our list of phases has no other structure of this formula, so none was compared.", "The relaxed crystal is itself among the listed phases, one from the Materials Project."], "values": {"formation_energy_eV_per_atom": -0.294, "energy_above_hull_meV_per_atom": 0, "cohesive_energy_eV_per_atom": 3.88, "band_gap_eV": 0.0, "states_at_fermi_level_per_eV_per_atom": 0.5, "unenhanced_sommerfeld_coefficient_mJ_per_K2_per_mol_of_atoms": 1.19, "density_g_per_cm3": 13.08, "volume_Å3_per_atom": 22.83, "magnetic_order": "none", "formation_energy_with_spin_orbit_eV_per_atom": -0.206, "band_gap_with_spin_orbit_eV": 0.0, "states_at_fermi_level_with_spin_orbit_per_eV_per_atom": 0.49, "dimensions_of_bonding": 3, "is_polar": false, "nearest_neighbours_Å": {"Pd–Pt": 2.82, "Pt–Bi": 2.85}, "neighbours": {"Pd": "2 Pt at 2.82 Å and 6 Bi at 2.88 Å", "Pt": "2 Pd at 2.82 Å and 6 Bi at 2.85 Å", "Bi": "3 Pt at 2.85 Å and 3 Pd at 2.88 Å"}, "shortest_distances_of_other_pairs_Å": {"Bi–Bi": 3.72}, "lowest_mixture_of_other_formulas": [{"formula": "PdBi", "space_group": "P6_3/mmc", "share_of_atoms": 0.5, "formation_energy_eV_per_atom": -0.298, "structure_is_from": "the Materials Project"}, {"formula": "PtBi", "space_group": "P6_3/mmc", "share_of_atoms": 0.5, "formation_energy_eV_per_atom": -0.277, "structure_is_from": "the Materials Project"}], "energy_above_that_mixture_meV_per_atom": -6}, "structure": {"cell": {"a": 4.328, "c": 5.631}, "sites": [["Pd", "1a", 0, 0, 0], ["Pt", "1b", 0, 0, 0.5], ["Bi", "2d", "1/3", "2/3", 0.2557]], "relaxed_in": "r²SCAN", "before_relaxation": {"source": "a calculated one from the Materials Project", "space_group": "P-3m1", "cell": {"a": 4.329, "c": 5.626}, "sites": [["Pd", "1a", 0, 0, 0], ["Pt", "1b", 0, 0, 0.5], ["Bi", "2d", "1/3", "2/3", 0.2551]]}}, "notes_on_the_results": {"notes": ["The formation energy is relative to fcc Pd (ferromagnetic in r²SCAN, unlike the real metal; the moments lower it by about 10 meV per atom), fcc Pt and rhombohedral Bi.", "No lower state came from starting with parallel or opposed spins."]}, "run_times": {"relaxation_and_ground_state": ["r²SCAN single point, 8 runs: from 6 s (4 atoms, 8×8×8 k-mesh, light settings) to 15 s (8 atoms, 243 k-points, spin-polarised, light settings) on 4 vCPUs (AMD EPYC), summing to 73 s.", "r²SCAN single point, 2 runs (8 atoms, spin-polarised, light settings): 10 s (224 k-points) and 11 s (256 k-points) on 16 vCPUs (AMD EPYC).", "r²SCAN relaxation (4 atoms, 525 k-points, 4 steps): 12 s on 4 vCPUs (AMD EPYC).", "r²SCAN relaxation (4 atoms, 2,250 k-points, 5 steps): 24 s on 16 vCPUs (AMD EPYC).", "r²SCAN single point with band energies (4 atoms, 486 k-points, bands at 231 k-points): 9 s on 4 vCPUs (AMD EPYC).", "r²SCAN single point with density of states (4 atoms, 1,690 k-points): 11 s on 4 vCPUs (AMD EPYC).", "r²SCAN+SOC single point with density of states (4 atoms, 1,690 k-points): 25 s on 16 vCPUs (AMD EPYC).", "Together these used 26 vCPU-minutes."]}}